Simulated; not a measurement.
{"formula": "Nb2CoRu5B2", "space_group": "P4/mbm", "property": "relaxed structure and formation energy", "method": {"name": "r²SCAN", "program": "dft", "known_error": "On magnetic metals in our tests, it missed measured formation enthalpies by 0.08 eV per atom and volumes by 2% on average. Its competing phases and elements may have used any of our builds. Put on one zero, their energies agreed within 0.13 meV per atom in nine of ten, but about one magnetic run in fifty ended in another state."}, "notes": ["A learned potential took the relaxation's first steps, and DFT finished it. No distortion of lower symmetry was looked for, except any that an order of spins or orbitals brings, so the crystal may be unstable against one.", "The hull is built from a list of measured and predicted phases of these elements, in the same method. Most of those were relaxed by a learned potential and then loosely by DFT, which in a few left the potential's cell as it was.", "In our tests the cohesive energies of 22 transition metals missed by 0.4 eV per atom on average, and a compound carries its elements' errors in proportion.", "The states at the Fermi level are averaged over about 0.1 eV.", "A label such as Ru1 counts that element's sites, in the structure's order.", "Our list of phases has no other structure of this formula, so none was compared.", "r²SCAN puts the magnetic metals Cr, Fe and Co too low in energy beside many of their compounds, so one that has been made can seem unstable, most of all where that element is among its competing phases. In our tests, the formation energies of CoSb, Co₂P, Zr₂Co, HfCo₂, FeGe, FeSi and Cr₃Si lay about 0.1 to 0.2 eV per atom above measured ones, but those of Pt's alloys with Cr or Fe (CrPt₃, FePt, FePt₃ and Fe₃Pt) lay about as far below.", "r²SCAN can give a metal moments that are too large, or that the real one lacks, and can choose the wrong order."], "values": {"formation_energy_eV_per_atom": -0.397, "energy_above_hull_meV_per_atom": 0, "cohesive_energy_eV_per_atom": 6.54, "band_gap_eV": 0.0, "states_at_fermi_level_per_eV_per_atom": 0.49, "unenhanced_sommerfeld_coefficient_mJ_per_K2_per_mol_of_atoms": 1.15, "density_g_per_cm3": 10.13, "volume_Å3_per_atom": 12.65, "magnetic_order": "ferromagnetic", "kind_of_order_is_decided_in_this_method": true, "net_moment_μB_per_formula_unit": 3.55, "dimensions_of_bonding": 3, "is_polar": false, "nearest_neighbours_Å": {"Ru–B": 2.16, "Co–Ru": 2.56, "Nb–B": 2.59}, "neighbours": {"Nb": "3 B (1 at 2.59 and 2 at 2.82 Å), 10 Ru (2 at 2.74, 4 at 2.79 and 4 at 2.90 Å) and 2 Nb at 2.97 Å", "Co": "8 Ru at 2.56 Å and 2 Co at 2.97 Å", "Ru1": "4 B at 2.21 Å, 6 Ru (4 at 2.72 and 2 at 2.97 Å) and 4 Nb at 2.74 Å", "Ru2": "2 B at 2.16 Å (87° apart), 2 Co at 2.56 Å, 6 Ru at 2.72 to 2.97 Å and 4 Nb (2 at 2.79 and 2 at 2.90 Å)", "B": "6 Ru (4 at 2.16 and 2 at 2.21 Å) and 3 Nb (1 at 2.59 and 2 at 2.82 Å)"}, "shortest_distances_of_other_pairs_Å": {"Nb–Co": 3.4}, "lowest_mixture_of_other_formulas": [{"formula": "Nb3Ru5B2", "space_group": "P4/mbm", "share_of_atoms": 0.667, "formation_energy_eV_per_atom": -0.517, "structure_is_from": "the Materials Project"}, {"formula": "RuB", "space_group": "P-6m2", "share_of_atoms": 0.133, "formation_energy_eV_per_atom": -0.356, "structure_is_by_analogy": true}, {"formula": "Co", "share_of_atoms": 0.1}, {"formula": "Ru", "share_of_atoms": 0.1}], "energy_above_that_mixture_meV_per_atom": -6}, "structure": {"cell": {"a": 9.229, "c": 2.97}, "sites": [["Nb", "4g", 0.1765, 0.6765, 0], ["Co", "2a", 0, 0, 0], ["Ru", "2c", 0, 0.5, 0.5], ["Ru", "8j", 0.0708, 0.214, 0.5], ["B", "4g", 0.375, 0.875, 0]], "relaxed_in": "r²SCAN", "before_relaxation": {"source": "a calculated one from the Alexandria database", "space_group": "P4/mbm", "cell": {"a": 9.318, "c": 2.968}, "sites": [["Nb", "4g", 0.1772, 0.6772, 0], ["Co", "2a", 0, 0, 0], ["Ru", "2c", 0, 0.5, 0.5], ["Ru", "8j", 0.0704, 0.2143, 0.5], ["B", "4g", 0.3753, 0.8753, 0]]}}, "notes_on_the_results": {"notes": ["The formation energy is relative to bcc Nb, ferromagnetic fcc Co (lower in r²SCAN than its usual form), hcp Ru and α-rhombohedral B."]}, "run_times": {"relaxation_and_ground_state": ["The learned potential PET-OMat, first guess at the structure, which DFT may not use (20 atoms): 10 s on 4 vCPUs (AMD EPYC).", "r²SCAN single point, 5 runs (20 atoms): from 25 s (126 k-points, light settings) to 63 s (144 k-points, spin-polarised, light settings) on 4 vCPUs (Intel Xeon), summing to 3.5 min.", "r²SCAN single point, 9 runs (spin-polarised): from 16 s (20 atoms, 192 k-points, light settings) to 2.0 min (40 atoms, 176 k-points) on 16 vCPUs (Intel Xeon), summing to 8.1 min.", "r²SCAN relaxation, 3 runs (spin-polarised, 4 steps): from 31 s (20 atoms, 144 k-points) to 1.7 min (40 atoms, 72 k-points) on 16 vCPUs (Intel Xeon), summing to 3.0 min.", "r²SCAN single point with band energies (20 atoms, 352 k-points, bands at 114 k-points, spin-polarised): 68 s on 16 vCPUs (Intel Xeon).", "Together these used 3.5 vCPU-hours."]}}